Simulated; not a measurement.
{"title": "Selective deposition: Mo(MeCp)(CO)₂(NO) [dicarbonyl(methylcyclopentadienyl)(nitrosyl)molybdenum] on a layer of the inhibitor Hacac [acetylacetone (enol)] on bare Mo(110)", "layer": {"each_molecule_binds_by": "Hacac → C₅H₇O₂* + ½ H₂", "molecules_in_the_full_cell": 5, "molecules_per_nm2": 3.3, "note": "The layer is taken as given here, whether or not it would form and last at a process's temperature."}, "notation": "A star marks what is bound to the surface, and an inhibitor's group is written as its formula in square brackets.", "series": [{"series": "Selective deposition: Mo(MeCp)(CO)₂(NO) [dicarbonyl(methylcyclopentadienyl)(nitrosyl)molybdenum] on a layer of Hacac [acetylacetone (enol)] on each surface", "what_changes": "the surface"}, {"series": "Selective deposition: each precursor on a layer of Hacac [acetylacetone (enol)] on bare Mo(110)", "what_changes": "the precursor"}, {"series": "Selective deposition: Mo(MeCp)(CO)₂(NO) [dicarbonyl(methylcyclopentadienyl)(nitrosyl)molybdenum] on a layer of each inhibitor on bare Mo(110)", "what_changes": "the inhibitor"}], "method": {"slab": "The slab was cut from the bulk crystal, with 4 atomic layers. The lowest 2 are held at the bulk's places. Its pattern was then repeated in a wider cell. Learned potentials proposed the layer's packing. For this record DFT relaxed all but the 44 held atoms of the slab's 158 (Mo₈₈C₂₅H₃₅O₁₀), in a periodic cell of 12.96 by 13.34 Å at 117° (1.54 nm²) that is 32.5 Å high. Those atoms and that height are the full layer's.", "dft": "Plane-wave PAW DFT, with a cutoff of 540 eV (around which the plane waves fade out), a 2×2 mesh of k-points shifted from Γ by 0.5 and 0.5 of a step, Gaussian smearing of 0.2 eV and a dipole correction. Each gas is one molecule in a box, at the same cutoff. Structures were converged on r²SCAN+rVV10's own forces, to 0.05 eV/Å, or at worst 0.1, unless a doubt says otherwise, by our optimiser, in which a learned potential only chooses the next point. Each energy is then a single point with a search for lower electronic states, magnetic ones included. The values in optB88-vdW and rev-vdW-DF2 are such single points on r²SCAN+rVV10's structures, and not those methods' own minima or saddles.", "search": "The structures were proposed by the potential PET-MAD (PET-MAD-S 1.6, learned from r²SCAN without spin), with D3(BJ) added. For binding, the whole precursor was dropped on the layer from up to 32 starts, and the lowest were briefly annealed with the layer. A reaction's own start counts as bound too, unless the potential's way in to it has a hump that would hinder it. A lower start behind such a hump is noted, or listed as a reaction if it binds by over 1.8 eV. Each search's energies count from the lowest, in DFT, of a few forms of the layer alone, among them any lower one that it had itself made. These reactions were searched, unless a note says otherwise: the sort that is fastest on the clean face and up to two others, at the roomiest places that the layer leaves, and the likeliest of a few sorts of attack on the inhibitor. For each, the precursor was lowered into the layer from up to 32 starts, held with its bonds half made, and annealed. The lowest structures were climbed to saddles, or scanned along those bonds. Where the top was low, the precursor was also drawn back out by stages, to look for a higher point on its way in. DFT then converged the best path's top and its products, but didn't follow the path between them. A saddle has a negative curvature in DFT along the reacting bonds, and may have soft unstable motions besides. Where none was reached, the top is a structure that springs held, without the springs' energy, which can lie above or below the true saddle. Where the way in has a top too, the values are for the one whose free energy at 500 K is estimated to be higher, and each rate takes whichever is higher by its own method and temperature. A second learned potential also annealed some of the best structures, and its structure is used where DFT found that clearly lower. A lower pose or path, or another reaction altogether, may exist.", "warnings": "The optimiser's points go through the program's interface for dynamics, which can warn of a trajectory's energy whenever the search jumps to an unrelated structure. A real change of electronic state at a given structure shows against its single point, and is then listed as a doubt.", "states": "All of these are r²SCAN+rVV10's, unless a key names another method. An atom's number is its place in the cell, and a bonded neighbour is any atom within about 1.3 times the sum of the covalent radii, which at a saddle can be a mere contact. Energies count from the surface before the step, with any arriving gas far away. Atoms' moments are Hirshfeld's. The dipole is the whole cell's, and is positive where its positive end is on top. The room above a site is the mean distance to the inhibitors' nearest heavy atom from points 1.5, 3 and 4.5 Å above it, each counted up to 6 Å. Positions are those of the precursor and the atoms that hold it, with the vacuum along +z.", "rates": "Rates are by transition-state theory, from each named method's energies on r²SCAN+rVV10's structures, with a value for each temperature. The spread is the range of the methods' logarithms. rev-vdW-DF2 and optB88-vdW are close kin, so their agreement shows little. Gases are ideal, with their translation, rigid rotation, symmetry number and spin. Estimated vibrations come from a rule of ours, which turns a gas's rigid motions into soft vibrations and is fitted to calculated ones, so their prefactors are only typical ones. On 919 calculated states, most of them outside that fit, it misses the free energy's thermal part by 12% on average (about 13-fold in a rate at 280 °C), and by far more with bulky ligands, so it's shifted to match a like calculated state where there is one. For a bulky precursor that is bonded or reacting on an insulator's layer, that shift instead comes from fits of ours to how tightly its structure is held, made on about 4,000 calculated states. With each face left out in turn, they miss those states' thermal part by 5% on average (about threefold in a rate at 250 °C). They're less sure in the most crowded states, and at a top that is no saddle. On a conductor's layer the same fits are used, and are less sure, since they were made on insulators. They're corrected there by half of their mean miss on the clean face, for that precursor or else for others. Every site is taken to cover 0.2 nm², to match the calculated one, to ignore its neighbours and to trap each molecule that strikes it while it's empty. Desorption follows from that by detailed balance. “At once” marks a constant over kT/h, about 10¹³ s⁻¹, where this theory fails and no spread is given. A reaction's rate is how fast an unreacted site is converted for good, if that were its only reaction. A product can fall back until its by-product leaves, or until a further step uses it up, which is assumed to take a second. Only the time that a site spends unreacted is counted, so a rate can exceed that step's. A reaction with no barrier, whose product lies below the bound molecule, is taken straight from the gas, with no wait as that molecule, so its rate is an upper limit. The rate includes the wait for a molecule, so it can't exceed the collisions, and methods that all reach that limit may still differ on the barrier. Tunnelling, other conformers and a weakly bound molecule's free gliding are left out, so the spread isn't the whole error. These are single steps on an ideal face, and not rates of growth."}, "known_errors": ["This method's transition states missed our check against measurements: r²SCAN+rVV10 put 18 of 19, mostly of small molecules on silicon and metals, lower against the gas than experiments do, and was off by 0.38 eV on average (76% of their mean size, or 3.7 decades in a rate at 250 °C), and rev-vdW-DF2 by 0.30 eV (59%). A second check judged r²SCAN+rVV10's mean errors by pass marks that we fixed beforehand. Its measurements are mostly of small molecules, and its desorptions mostly of weakly bound ones, near 200 K. The 55 free-energy barriers to desorption from metals were 22% off, mostly too high, which passes, but is no better than guessing one value for all (rev-vdW-DF2 was 30% off, mostly too low, and misses). Without Au and Ag r²SCAN+rVV10's error is 32%, which would miss. The 31 on bare oxides and graphite were 18% off, which passes (rev-vdW-DF2 was 29% off, and misses). The 20 prefactors of desorption were 1.5 decades off, mostly too high, which only just passes, but is no better than guessing one value for all. The 16 free-energy barriers to a first reaction on metals were 26% off, mostly too low, which misses (rev-vdW-DF2 was 26% off, mostly too low, and misses). The 14 free-energy barriers to a layer's decomposition on metals were 51% off, mostly too high, which misses, and is no better than guessing one value for all (rev-vdW-DF2 was 50% off, and misses). The worst was four times too high, in a perfect layer that left its fragments no free site, and 3 more layers gave no value. The 10 chances that a precursor reacts at a collision were 4.2 decades off, too high in 8, which misses, and is no better than guessing one value for all (rev-vdW-DF2 was 4.0 decades off, too high in 8, and misses). About half of those references are our estimates from the dose that saturates a face, whereas the calculation is for its best site. The 12 chances that H₂ or CH₄ reacts at a collision with a metal were 1.6 decades off, too high in 12, which passes (rev-vdW-DF2 was 1.0 decades off, too high in 10, and passes). The 43 full layers' densities were 27% off, which misses. On metals the outcome was right for 42 of 43 molecules that react on heating, and 18 of 27 that leave whole, which misses. Another 5 of its slowest cases hadn't ended. No rate was checked for a precursor of Mo, Ru or Hf, on a native oxide, or for any precursor on a layer.", "The layer is one packing in a small periodic cell, on an ideal slab, and a missing molecule repeats in every cell. A real layer has a range of gaps, and boundaries and dirt, and can spread aside to make room. A co-reactant can also change it, as by hydrolysing a silane's remaining ligands. So these numbers don't say whether a real film grows. No barrier in a layer has been checked against a measurement.", "Forty cases on layers were searched again, from another seed and with twice the effort. In r²SCAN+rVV10, 76 bound states moved by 0.06 eV on average (5% of the binding), and three were lower by 0.2 to 0.9 eV. 126 reactions' tops moved by 0.15 eV (13% of their mean distance from the gas's level): 12 were lower by 0.2 to 1.3 eV, and 14 higher by 0.2 to 1.0. So the fastest rate at 250 °C moved over a hundredfold on 17 of 75 faces. Both searches share their potentials and their rules for sites, and can miss the same path.", "Outside the rates, energies are electronic ones, extrapolated to no smearing, with no zero-point, thermal or entropy terms and no spin–orbit coupling. They hold for this slab and coverage, and the slab's size wasn't varied for this case.", "These are calculated steps on ideal slabs, and no forecast of whether or where a film grows, even where the methods agree. A rule that we built on such steps called 22 of 50 published cases of selective deposition rightly (44%), where always saying “no selectivity” gets 25."], "on_the_full_layer": {"the_layer_alone": {"room_above_the_roomiest_site_Å": 2.3, "work_function_eV": 3.09, "dipole_e_Å": 1.48}, "binding": {"value": {"quantity": "adsorption energy of the whole precursor, which is negative where it binds", "eV": {"r²SCAN+rVV10": -0.65, "optB88-vdW": -0.77, "rev-vdW-DF2": -0.54}, "agreement": "The slab's 3 methods with dispersion agree on the sign, and span 0.23 eV, or 35% of r²SCAN+rVV10's value."}, "held_by": "no bond or hydrogen bond, going by distances", "shortest_distances_Å": {"its Mo to an inhibitor's H": 3.11}, "height_of_its_Mo_above_the_undisturbed_layer's_highest_heavy_atom_Å": 3.0, "bader_charge_of_the_bound_molecule_e": -0.02}, "reactions": [{"sort": "scission of its N–O bond", "equation": "Mo(MeCp)(CO)₂(NO) → O* + C₈H₇MoNO₂*", "outcome": "DFT converged a saddle, which in the learned potential leads from the whole precursor to the products.", "doubts": ["Its way in between the inhibitors wasn't followed all the way from the gas, and may have a higher point.", "Some of these results are doubtful; see the notes after them."], "values": [{"quantity": "energy of the saddle, from the layer and the gas apart", "eV": {"r²SCAN+rVV10": 1.47, "optB88-vdW": 1.71, "rev-vdW-DF2": 1.95}, "agreement": "The slab's 3 methods with dispersion agree on the sign, and span 0.48 eV, or 33% of r²SCAN+rVV10's value."}, {"quantity": "barrier, from the bound precursor to the saddle", "eV": {"r²SCAN+rVV10": 2.12, "optB88-vdW": 2.48, "rev-vdW-DF2": 2.49}, "agreement": "The slab's 3 methods with dispersion span 0.37 eV, or 17% of r²SCAN+rVV10's value."}, {"quantity": "that top less the same reaction's on the clean face, each from its own reactants apart, in its own cell and at its own best site, which needn't be the same one", "eV": {"r²SCAN+rVV10": 8.25, "optB88-vdW": 7.69, "rev-vdW-DF2": 8.1}, "agreement": "The slab's 3 methods with dispersion agree on the sign, and span 0.56 eV, or 7% of r²SCAN+rVV10's value."}, {"quantity": "reaction energy with all the products on the surface, from the layer and the gas apart", "eV": {"r²SCAN+rVV10": -1.26, "optB88-vdW": -0.92, "rev-vdW-DF2": -0.64}, "agreement": "The slab's 3 methods with dispersion agree on the sign, and span 0.62 eV, or 49% of r²SCAN+rVV10's value."}], "states": [{"state": "the reaction's top", "energy_eV": 1.47, "lengths_Å": {"N177–O178": 1.73, "N177–Mo67": 2.25, "O178–Mo84": 1.96}, "height_of_its_Mo_above_the_undisturbed_layer's_highest_heavy_atom_Å": 0.1, "bonded_neighbours_Å": {"Mo67": "O91 2.05, N177 2.25, C90 2.56, 10 Mo at 2.63 to 3.29", "Mo84": "O178 1.96, 10 Mo at 2.50 to 3.22", "N177": "O178 1.73, Mo83 2.10, Mo159 2.13, Mo67 2.25", "O178": "N177 1.73, Mo84 1.96, Mo83 2.20"}, "bader_charges_e": {"Mo67": 0.67, "Mo84": 0.43, "N177": -0.85, "O178": -0.87}, "moments_muB": {"cell": 0.71, "Mo67": 0.02, "Mo84": 0.0, "N177": 0.0, "O178": 0.01}, "work_function_eV": 3.55, "dipole_e_Å": 1.09}, {"state": "the products on the surface", "energy_eV": -1.26, "lengths_Å": {"N177–O178": 2.79, "N177–Mo67": 2.04, "O178–Mo84": 2.0}, "height_of_its_Mo_above_the_undisturbed_layer's_highest_heavy_atom_Å": -0.8, "bonded_neighbours_Å": {"Mo67": "N177 2.04, O91 2.05, C90 2.52, 10 Mo at 2.66 to 3.25", "Mo84": "O178 2.00, 10 Mo at 2.50 to 3.17", "N177": "Mo83 2.02, Mo67 2.04, Mo87 2.16, Mo159 2.21", "O178": "Mo84 2.00, Mo83 2.09, Mo79 2.14, Mo159 2.44"}, "bader_charges_e": {"Mo67": 0.73, "Mo84": 0.42, "N177": -1.31, "O178": -1.17}, "work_function_eV": 3.83, "dipole_e_Å": 0.85}], "positions_Å": {"the reaction's top": "Mo67 6.16 6.51 12.90; Mo83 8.75 7.01 12.84; Mo84 8.23 4.26 12.59; Mo159 8.07 6.70 16.67; C160 8.52 5.56 18.71; C161 9.59 6.46 18.57; C162 9.97 7.56 19.51; C163 10.36 6.03 17.45; C164 9.76 4.87 16.91; C165 8.61 4.58 17.68; H166 7.76 5.60 19.49; H167 10.69 7.20 20.24; H168 10.42 8.41 18.99; H169 9.10 7.94 20.05; H170 11.28 6.48 17.11; H171 10.12 4.34 16.05; H172 7.94 3.75 17.55; C173 7.89 8.45 17.43; O174 7.72 9.38 18.12; C175 6.35 6.85 17.48; O176 5.42 6.94 18.19; N177 7.62 6.78 14.59; O178 8.47 5.32 14.23"}, "notes_on_the_results": {"doubts": ["The search moved inhibitors by up to 2.0 Å across the face, and the energies include that. No barrier to those moves was calculated, so the layer may block more than this shows."]}}, {"sort": "an attack at a lone pair of the inhibitor's O", "equation": "[C₅H₇O₂]* + Mo(MeCp)(CO)₂(NO) → [C₅H₇O₂]Mo(MeCp)(CO)(NO)* + CO", "outcome": "DFT converged a saddle. On the way in between the inhibitors, the potential found no hump that lay above both its own top of the reaction and a level 1.1 eV under the gas.", "doubts": ["Its by-product was started where a simple model of dispersion holds it well, so it may bind more strongly elsewhere on the surface.", "Some of these results are doubtful; see the notes after them."], "values": [{"quantity": "energy of the saddle, from the layer and the gas apart", "eV": {"r²SCAN+rVV10": 2.02, "optB88-vdW": 1.85, "rev-vdW-DF2": 2.13}, "agreement": "The slab's 3 methods with dispersion agree on the sign, and span 0.28 eV, or 14% of r²SCAN+rVV10's value."}, {"quantity": "barrier, from the bound precursor to the saddle", "eV": {"r²SCAN+rVV10": 2.67, "optB88-vdW": 2.63, "rev-vdW-DF2": 2.67}, "agreement": "The slab's 3 methods with dispersion span 0.04 eV, or 1% of r²SCAN+rVV10's value."}, {"quantity": "reaction energy with all the products on the surface, from the layer and the gas apart", "eV": {"r²SCAN+rVV10": 1.53, "optB88-vdW": 1.33, "rev-vdW-DF2": 1.63}, "agreement": "The slab's 3 methods with dispersion agree on the sign, and span 0.30 eV, or 20% of r²SCAN+rVV10's value."}, {"quantity": "reaction energy with its last product in the gas, from the layer and the gas apart", "eV": {"r²SCAN+rVV10": 1.69, "optB88-vdW": 1.54, "rev-vdW-DF2": 1.77}, "agreement": "The slab's 3 methods with dispersion agree on the sign, and span 0.23 eV, or 14% of r²SCAN+rVV10's value."}], "states": [{"state": "the reaction's top", "energy_eV": 2.02, "lengths_Å": {"Mo159–O119": 2.42, "Mo159–C173": 2.42}, "height_of_its_Mo_above_the_undisturbed_layer's_highest_heavy_atom_Å": 2.3, "bonded_neighbours_Å": {"O119": "C118 1.25, Mo159 2.42", "Mo159": "N177 1.79, C175 1.94, C160 2.32, C161 2.32, C165 2.40, C163 2.41, C173 2.42, C164 2.43, O119 2.42", "C173": "O174 1.15, Mo159 2.42"}, "bader_charges_e": {"O119": -1.22, "Mo159": 1.6, "C173": 1.0}, "work_function_eV": 3.77, "dipole_e_Å": 0.9}, {"state": "the products on the surface", "energy_eV": 1.53, "lengths_Å": {"Mo159–O119": 2.13, "Mo159–C173": 5.16}, "height_of_its_Mo_above_the_undisturbed_layer's_highest_heavy_atom_Å": 1.9, "bonded_neighbours_Å": {"O119": "C118 1.26, Mo159 2.13", "Mo159": "N177 1.79, C175 1.94, C160 2.31, C161 2.32, C163 2.38, C165 2.40, C164 2.42, O119 2.13", "C173": "O174 1.13"}, "bader_charges_e": {"O119": -1.23, "Mo159": 1.58, "C173": 1.21}, "work_function_eV": 3.92, "dipole_e_Å": 0.78}, {"state": "the surface without what leaves", "energy_eV": 1.69, "lengths_Å": {"Mo159–O119": 2.13}, "height_of_its_Mo_above_the_undisturbed_layer's_highest_heavy_atom_Å": 1.9, "bonded_neighbours_Å": {"O119": "C118 1.26, Mo159 2.13", "Mo159": "N177 1.79, C175 1.94, C160 2.31, C161 2.32, C163 2.39, C165 2.40, C164 2.43, O119 2.13"}, "bader_charges_e": {"O119": -1.23, "Mo159": 1.58}, "work_function_eV": 3.91, "dipole_e_Å": 0.78}], "notes_on_the_results": {"doubts": ["Its saddle wasn't followed down to the reactants and the products."]}}], "not_searched": ["The clean face's reaction Mo(MeCp)(CO)₂(NO) → Mo(MeCp)(CO)₂* + NO* wasn't searched here."], "rates": {"celsius": [150, 250, 350], "gas_pressure_Pa": 10, "log10_collisions_with_a_site_per_second": [4.2, 4.2, 4.1], "the_whole_molecule": {"vibrations": "estimated", "entropy_of_adsorption_J_per_mol_K_at_250_C_and_1_bar": -191, "desorption": {"log10_prefactor_per_second_at_250_C": 17.9, "arrhenius_activation_energy_eV_at_250_C": {"r²SCAN+rVV10": 0.54, "optB88-vdW": 0.66}, "log10_rate_constant_per_second": {"r²SCAN+rVV10": [11.5, 12.7, "at once"], "rev-vdW-DF2": [12.7, "at once", "at once"], "optB88-vdW": [10.0, 11.5, 12.5], "spread": [2.7, null, null]}}, "log10_share_of_sites_taken_if_it_did_not_react": {"r²SCAN+rVV10": [-7.3, -8.6, -9.4], "rev-vdW-DF2": [-8.5, -9.6, -10.3], "optB88-vdW": [-5.8, -7.4, -8.4], "spread": [2.7, 2.2, 1.9]}}, "reactions": [{"equation": "Mo(MeCp)(CO)₂(NO) → O* + C₈H₇MoNO₂*", "vibrations": "estimated", "over_its_transition_state_from_the_bound_molecule": {"log10_prefactor_per_second_at_250_C": 9.7, "arrhenius_activation_energy_eV_at_250_C": {"r²SCAN+rVV10": 2.02, "rev-vdW-DF2": 2.4, "optB88-vdW": 2.38}, "log10_rate_constant_per_second": {"r²SCAN+rVV10": [-14.4, -9.8, -6.7], "rev-vdW-DF2": [-18.8, -13.4, -9.7], "optB88-vdW": [-18.7, -13.3, -9.6], "spread": [4.4, 3.6, 3.0]}}, "log10_reverse_rate_constant_per_second": {"r²SCAN+rVV10": [-19.8, -13.7, -9.4], "rev-vdW-DF2": [-18.2, -12.3, -8.3], "optB88-vdW": [-18.6, -12.6, -8.6], "spread": [1.6, 1.4, 1.1]}, "log10_chance_that_a_colliding_molecule_reacts_before_it_leaves": {"r²SCAN+rVV10": [-25.9, -22.5, -20.2], "rev-vdW-DF2": [-31.6, -27.1, -24.1], "optB88-vdW": [-28.7, -24.8, -22.1], "spread": [5.7, 4.6, 3.9]}, "log10_rate_per_site_per_second_if_it_were_the_only_reaction": {"r²SCAN+rVV10": [-21.7, -18.4, -16.1], "rev-vdW-DF2": [-27.4, -23.0, -20.0], "optB88-vdW": [-24.5, -20.6, -18.0], "spread": [5.7, 4.6, 3.9]}}, {"equation": "[C₅H₇O₂]* + Mo(MeCp)(CO)₂(NO) → [C₅H₇O₂]Mo(MeCp)(CO)(NO)* + CO, where the inhibitor's group is in square brackets", "vibrations": "estimated", "over_its_transition_state_from_the_bound_molecule": {"log10_prefactor_per_second_at_250_C": 12.1, "log10_rate_constant_per_second": {"r²SCAN+rVV10": [-18.6, -12.7, -8.7], "rev-vdW-DF2": [-18.5, -12.7, -8.7], "optB88-vdW": [-18.0, -12.3, -8.4], "spread": [0.6, 0.4, 0.3]}}, "log10_rate_per_site_per_second_if_it_were_the_only_reaction": {"r²SCAN+rVV10": [-25.8, -21.3, -18.2], "rev-vdW-DF2": [-27.1, -22.3, -19.0], "optB88-vdW": [-23.8, -19.7, -16.8], "spread": [3.3, 2.6, 2.2]}}]}}, "on_the_layer_with_one_molecule_missing": {"the_layer_alone": {"room_above_the_roomiest_site_Å": 2.4, "work_function_eV": 3.39, "dipole_e_Å": 1.23}, "binding": {"value": {"quantity": "adsorption energy of the whole precursor, which is negative where it binds", "eV": {"r²SCAN+rVV10": -0.93, "optB88-vdW": -0.96, "rev-vdW-DF2": -0.69}, "agreement": "The slab's 3 methods with dispersion agree on the sign, and span 0.27 eV, or 29% of r²SCAN+rVV10's value."}, "held_by": "bonding of its O to the face's Mo", "shortest_distances_Å": {"its O to the face's Mo": 2.25}, "height_of_its_Mo_above_the_undisturbed_layer's_highest_heavy_atom_Å": 1.6, "bader_charge_of_the_bound_molecule_e": -0.38}, "reactions": [{"sort": "scission of its N–O bond", "equation": "Mo(MeCp)(CO)₂(NO) → O* + C₈H₇MoNO₂*"}, {"sort": "the reaction of a pose as DFT relaxed it", "equation": "Mo(MeCp)(CO)₂(NO) → its products* (N–O parted)", "outcome": "A pose that the learned potential had reached from the gas, with springs keeping the precursor whole, reacted as DFT relaxed it. No barrier before that pose was searched for.", "values": [{"quantity": "reaction energy with all the products on the surface, from the layer and the gas apart", "eV": {"r²SCAN+rVV10": -5.01, "optB88-vdW": -4.55, "rev-vdW-DF2": -4.33}, "agreement": "The slab's 3 methods with dispersion agree on the sign, and span 0.68 eV, or 14% of r²SCAN+rVV10's value."}], "states": [{"state": "the products on the surface", "energy_eV": -5.01, "height_of_its_Mo_above_the_undisturbed_layer's_highest_heavy_atom_Å": 0.2, "bonded_neighbours_Å": {"Mo145": "C161 1.93, C159 1.94, C146 2.31, C149 2.33, C147 2.34, C151 2.37, C150 2.39, N163 2.11"}, "bader_charges_e": {"Mo145": 1.5}, "work_function_eV": 3.7, "dipole_e_Å": 0.96}], "positions_Å": {"the products on the surface": "Mo72 1.53 10.78 12.68; Mo73 1.07 8.17 12.80; Mo76 -0.74 13.05 12.67; Mo77 -1.13 10.33 12.82; Mo81 -3.46 12.38 12.79; Mo145 0.55 9.31 16.14; C146 2.35 10.13 17.34; C147 1.77 9.09 18.12; C148 1.18 9.24 19.49; C149 1.92 7.89 17.38; C150 2.65 8.17 16.19; C151 2.91 9.56 16.16; H152 2.40 11.17 17.63; H153 0.43 8.47 19.68; H154 0.71 10.21 19.61; H155 1.96 9.14 20.25; H156 1.58 6.91 17.69; H157 2.93 7.45 15.43; H158 3.40 10.10 15.37; C159 -0.92 8.51 17.12; O160 -1.69 8.09 17.90; C161 -0.44 10.78 16.89; O162 -0.92 11.61 17.56; N163 0.39 9.69 14.07; O164 -1.77 11.92 13.92"}}], "not_searched": ["No further reaction was searched, since in the learned potential the precursor reacts freely with the face itself."], "rates": {"celsius": [150, 250, 350], "gas_pressure_Pa": 10, "log10_collisions_with_a_site_per_second": [4.2, 4.2, 4.1], "the_whole_molecule": {"vibrations": "estimated", "entropy_of_adsorption_J_per_mol_K_at_250_C_and_1_bar": -203, "desorption": {"log10_prefactor_per_second_at_250_C": 18.5, "arrhenius_activation_energy_eV_at_250_C": {"r²SCAN+rVV10": 0.9, "rev-vdW-DF2": 0.66, "optB88-vdW": 0.93}, "log10_rate_constant_per_second": {"r²SCAN+rVV10": [7.8, 9.9, 11.2], "rev-vdW-DF2": [10.7, 12.2, "at once"], "optB88-vdW": [7.5, 9.6, 11.0], "spread": [3.2, 2.6, null]}}, "log10_share_of_sites_taken_if_it_did_not_react": {"r²SCAN+rVV10": [-3.6, -5.7, -7.1], "rev-vdW-DF2": [-6.5, -8.1, -9.1], "optB88-vdW": [-3.3, -5.4, -6.9], "spread": [3.2, 2.7, 2.2]}}, "reactions": [{"equation": "Mo(MeCp)(CO)₂(NO) → O* + C₈H₇MoNO₂*"}, {"equation": "Mo(MeCp)(CO)₂(NO) → its products* (N–O parted)", "note": "No barrier was found on the path to its product, so its rate is an upper limit.", "vibrations": "estimated", "log10_chance_that_a_colliding_molecule_reacts_before_it_leaves": {"r²SCAN+rVV10": [0.0, 0.0, 0.0], "rev-vdW-DF2": [0.0, 0.0, 0.0], "optB88-vdW": [0.0, 0.0, 0.0], "spread": [0.0, 0.0, 0.0]}, "log10_rate_per_site_per_second_if_it_were_the_only_reaction": {"r²SCAN+rVV10": [4.2, 4.2, 4.1], "rev-vdW-DF2": [4.2, 4.2, 4.1], "optB88-vdW": [4.2, 4.2, 4.1], "spread": [0.0, 0.0, 0.0]}}]}}, "run_times": ["annealing of the layer with the learned potential PET-MAD and D3(BJ), 2 runs (144 to 158 atoms): 335 to 1,003 s each on 16 vCPUs (AMD EPYC).", "search for the precursor's poses on the layer with the learned potential PET-MAD and D3(BJ), 2 runs (164 to 178 atoms): 623 to 636 s each on 16 vCPUs (Intel Xeon).", "search for the precursor's reaction in the layer with the learned potential PET-MAD and D3(BJ), 3 runs (164 to 178 atoms): 1,826 to 3,811 s each on 16 vCPUs (AMD EPYC, Intel Xeon).", "r²SCAN+rVV10 relaxation of a molecule in the DFT code, with the learned potential PET-MAD choosing the steps (20 atoms): 102 s on 16 vCPUs (Intel Xeon).", "r²SCAN+rVV10 single point of a molecule in the DFT code, with a search for lower electronic states (20 atoms): 65 s on 16 vCPUs (AMD EPYC).", "r²SCAN+rVV10 relaxation, with the learned potential PET-MAD choosing the steps, 16 runs (144 to 178 atoms): 134 to 2,853 s each on 16 vCPUs (AMD EPYC, Intel Xeon).", "anneals by molecular dynamics, and relaxations with a learned potential, and not DFT, 5 runs (164 to 178 atoms): 72 to 219 s each on one shared H100.", "r²SCAN+rVV10 single point, with a search for lower electronic states, 12 runs (144 to 178 atoms): 1,064 to 6,319 s each on 16 vCPUs (AMD EPYC, Intel Xeon).", "r²SCAN+rVV10 search for a saddle in the DFT code, with the learned potential PET-MAD choosing the steps, 5 runs (164 to 178 atoms): 2,433 to 4,360 s each on 16 vCPUs (AMD EPYC, Intel Xeon).", "a run of the DFT code that needed more memory, 2 runs (178 atoms): 2,360 to 4,026 s each on 16 vCPUs (Intel Xeon).", "r²SCAN+rVV10 single point, with a search for lower electronic states (178 atoms): 1,468 s on 32 vCPUs (AMD EPYC).", "r²SCAN+rVV10 relaxation of a molecule in the DFT code, with the learned potential PET-MAD choosing the steps (2 atoms): 14 s on 8 vCPUs (AMD EPYC).", "r²SCAN+rVV10 single point of a molecule in the DFT code, with a search for lower electronic states (2 atoms): 18 s on 8 vCPUs (AMD EPYC).", "rev-vdW-DF2 single point, with a search for lower electronic states, 12 runs (144 to 178 atoms): 805 to 4,779 s each on 16 vCPUs (AMD EPYC, Intel Xeon).", "optB88-vdW single point, with a search for lower electronic states, 11 runs (144 to 178 atoms): 618 to 2,343 s each on 16 vCPUs (AMD EPYC, Intel Xeon).", "rev-vdW-DF2 single point of a molecule in the DFT code, with a search for lower electronic states (20 atoms): 19 s on 16 vCPUs (AMD EPYC).", "optB88-vdW single point of a molecule in the DFT code, with a search for lower electronic states (20 atoms): 22 s on 16 vCPUs (AMD EPYC).", "optB88-vdW single point, with a search for lower electronic states, 2 runs (178 atoms): 849 to 1,515 s each on 32 vCPUs (Intel Xeon).", "rev-vdW-DF2 single point, with a search for lower electronic states (178 atoms): 980 s on 32 vCPUs (Intel Xeon).", "rev-vdW-DF2 single point of a molecule in the DFT code, with a search for lower electronic states (2 atoms): 12 s on 8 vCPUs (AMD EPYC).", "optB88-vdW single point of a molecule in the DFT code, with a search for lower electronic states (2 atoms): 10 s on 8 vCPUs (AMD EPYC)."]}